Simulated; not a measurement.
{"formula": "ZrMnSi", "space_group": "Pnma", "property": "magnetic ground state among collinear orders", "method": {"name": "r²SCAN", "program": "dft", "known_error": "On metals of V to Ni other than oxides and halides in our tests, it told rightly whether a magnet has a net moment or is an antiferromagnet in 82 of 96, made strong magnets' net moments 14% too large on average, and gave moments to 13 of 22 that have no magnetic order."}, "notes": ["The moments are spins alone, and a site's is that within a sphere whose radius is about 0.4 of its atom's shortest bond.", "r²SCAN can give a metal moments that are too large, or that the real one lacks, and can choose the wrong order.", "r²SCAN's large moments on Mn made several metals' volumes over 5% too large in our tests."], "caution": "Some of these results are doubtful; see the notes after them.", "values": {"magnetic_order": "antiferromagnetic", "kind_of_order_is_decided_in_this_method": true, "net_moment_μB_per_formula_unit": 0.0, "site_moments_μB": {"Zr": [0.15, -0.15], "Mn": [3.23, -3.23]}, "list_of_orders": [{"order": "the ground state's order (spins opposed in all of the Mn–Mn pairs at 2.76 Å and none at 4.46 Å)", "energy_meV_per_magnetic_atom": -36}, {"order": "parallel spins", "energy_meV_per_magnetic_atom": 0}, {"order": "spins opposed in none of the Mn–Mn pairs at 2.76 Å and half at 4.46 Å", "energy_meV_per_magnetic_atom": 18.0}, {"order": "spins opposed in half of the Mn–Mn pairs at 2.76 Å and half at 4.46 Å", "energy_meV_per_magnetic_atom": 19.7}]}, "structure": {"cell": {"a": 6.555, "b": 3.859, "c": 7.702}, "sites": [["Zr", "4c", 0.0228, 0.25, 0.1773], ["Mn", "4c", 0.1458, 0.25, 0.5613], ["Si", "4c", 0.2712, 0.25, 0.8741]], "relaxed_in": "r²SCAN", "starting_structure": "a calculated one from the Materials Project"}, "ground_state": {"method": "r²SCAN", "program": "dft", "energy_above_hull_meV_per_atom": 0}, "notes_on_the_results": {"notes": ["By their coarse meshes of k-points, the list's energies can be several meV off.", "Only estimates put some other structures of this formula higher, so one may still be lower. They rest partly on a stored DFT result in the DFT code's r²SCAN+rVV10, shifted by a fit to the scale of the DFT code's r²SCAN, and partly on a structure that a learned potential relaxed, and DFT didn't.", "Spins are opposed in all of the Mn–Mn pairs at 2.88 Å and in none at 3.86 Å. The spins form alternating (010) layers, 1.9 Å apart.", "This is the lowest state found from 12 collinear starts. The list's distances and energies, per Mn, are from rougher runs with fewer k-points, on the structure relaxed from parallel spins. With the two compared states relaxed and with the full k-points, this state lies 71 meV per Mn below parallel spins. The list leaves out further states, from +29 up."]}}